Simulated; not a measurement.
{"material": "amorphous Hf₄₉Ti₂₃Zr₁₆Sc₁₂ oxide", "nominal_atomic_percent": {"Hf": 16.67, "O": 65.99, "Sc": 4.08, "Ti": 7.82, "Zr": 5.44}, "how_its_cells_were_made": "The learned potential PET-MAD-S 1.6 cooled 6 melts of about 102 atoms (starting temperature 4300 to 4500 K) at 95 to 290 K/ps, with its pressure corrected to DFT's, to 45% of their starting temperature, and then to 300 K in a few ps. VASP, in r²SCAN+rVV10 without spin, then relaxed each glass's atoms and volume at 0 K. Springs kept the hot anions from pairing. So fast a quench leaves more disorder than a real glass has, and the composition may really crystallise or unmix.", "cell": "Number 2 of 6. One cell's values scatter about the glass's.", "atoms_in_the_cell": {"Hf": 17, "O": 68, "Sc": 4, "Ti": 8, "Zr": 6}, "structure": {"method": "A learned potential's quench, last relaxed in r²SCAN+rVV10 by our DFT code.", "cubic_cell_side_angstrom": 10.777, "positions_angstrom": {"Hf": [[2.86, 0.28, 0.44], [10.55, 4.77, 10.33], [3.41, 7.53, 7.1], [4.85, 10.23, 5.94], [3.33, 9.78, 3.19], [4.33, 4.47, 6.81], [7.14, 2.82, 5.06], [10.61, 8.21, 5.05], [6.86, 0.95, 7.9], [6.45, 5.19, 2.1], [5.9, 8.71, 8.79], [3.35, 4.65, 1.54], [4.59, 7.62, 0.64], [1.38, 7.2, 2.32], [5.62, 2.67, 10.7], [9.16, 8.9, 7.98], [7.23, 5.55, 9.38]], "O": [[0.04, 3.77, 3.51], [2.0, 1.19, 6.95], [3.03, 9.4, 6.33], [10.09, 8.69, 9.68], [8.32, 4.66, 5.79], [9.71, 8.49, 2.54], [10.57, 6.39, 3.87], [8.07, 2.37, 6.87], [4.9, 5.72, 0.87], [2.15, 5.46, 2.99], [3.14, 9.13, 1.06], [8.23, 6.28, 2.29], [0.7, 6.36, 9.61], [3.91, 7.98, 9.22], [3.97, 1.55, 10.2], [7.01, 1.29, 0.59], [9.78, 7.16, 6.86], [2.05, 10.12, 9.58], [1.64, 0.29, 2.27], [8.68, 1.67, 4.4], [5.23, 10.53, 8.01], [2.62, 6.69, 0.67], [6.67, 6.7, 4.47], [6.31, 2.6, 8.86], [9.08, 4.42, 8.69], [1.36, 8.84, 3.6], [4.2, 0.52, 2.1], [6.29, 1.79, 3.51], [0.95, 3.63, 8.85], [5.35, 8.28, 6.86], [3.65, 0.51, 4.61], [2.85, 5.67, 7.7], [8.91, 6.24, 10.31], [10.28, 10.27, 4.31], [7.51, 10.07, 9.33], [9.99, 0.92, 1.96], [7.84, 3.9, 3.08], [8.53, 8.21, 4.98], [4.15, 6.25, 5.62], [8.03, 8.55, 0.69], [0.64, 8.59, 0.93], [8.32, 10.5, 7.04], [5.08, 3.34, 1.84], [10.68, 9.65, 6.72], [5.94, 7.5, 2.22], [3.9, 4.0, 10.36], [1.45, 1.69, 0.04], [1.59, 8.07, 8.0], [6.89, 4.38, 0.16], [5.19, 3.44, 5.27], [6.17, 7.08, 10.04], [10.53, 2.19, 6.83], [7.44, 10.22, 2.41], [2.63, 2.88, 2.61], [1.47, 6.93, 5.71], [5.48, 9.52, 0.05], [0.22, 4.58, 6.47], [5.05, 9.08, 4.27], [6.16, 5.33, 7.53], [1.54, 4.06, 0.55], [2.55, 3.72, 5.62], [4.77, 5.29, 3.28], [10.63, 6.07, 1.33], [3.43, 7.66, 2.98], [9.79, 3.65, 1.17], [6.13, 1.05, 6.01], [7.58, 7.61, 8.0], [3.31, 3.11, 8.01]], "Sc": [[8.0, 1.45, 2.5], [0.79, 6.2, 7.61], [9.61, 0.67, 5.84], [1.68, 10.16, 7.59]], "Ti": [[10.77, 10.11, 2.58], [9.62, 7.72, 0.5], [1.6, 2.89, 7.05], [2.54, 3.0, 9.78], [9.39, 3.68, 7.06], [9.55, 4.89, 2.62], [4.81, 6.96, 4.03], [7.07, 10.18, 0.49]], "Zr": [[7.68, 6.57, 6.16], [4.35, 2.13, 3.53], [1.25, 5.04, 4.7], [0.75, 2.44, 1.84], [7.69, 8.24, 3.04], [1.81, 8.11, 10.04]]}}, "density": {"method": "The volume that VASP's r²SCAN+rVV10 gave after the learned potential's quench.", "known_error": "It was 4% from the measured density (root mean square) in 45 oxide glasses and dense films.", "g_per_cm3": 6.94}, "thermal_conductivity": {"method": "Calculated by the harmonic theory of Allen and Feldman, in r²SCAN+rVV10 without spin, by our plane-wave PAW DFT code. That relaxed the cell's atoms again at its volume, to 0.003 eV/Å, and found its force constants by perturbation theory, at 500 eV and Γ. They were interpolated to 4×4×4 wavevectors, with the long-ranged forces of the Born charges. A mode's diffusivity sums its couplings to the others by the heat flux, and we gave that sum's delta function a Gaussian's standard deviation of 1.2 meV, which is four spacings of the lower half of the modes. The modes have Bose–Einstein statistics, and the structure is frozen at every temperature. Anharmonicity, the long free paths of sound waves, any electrons' heat and a film's interfaces are left out.", "known_error": "It usually reads low, and it failed its check on films. For about 55 bulk oxide glasses at room temperature, it gave a median 0.8 of the measured value, and 0.65 to 1.1 for eight in ten. About a quarter of those were measured as diffusivities, which we multiplied by our own heat capacities. For 19 oxide and nitride films the median was 0.8 too, but that range was 0.5 to 1.6, and it predicted the changes between one laboratory's films no better than assuming none. In–Zn and In–Ga–Zn oxides read 0.45 to 0.75, and no oxide of Hf or Zr could be checked. Other temperatures are nearly unchecked, and the cold values can be much lower still, as Si₃N₄'s was at 100 K.", "at_300_k_w_per_m_k": 0.872, "along_x_y_and_z_at_300_k_w_per_m_k": [0.875, 0.839, 0.901], "by_temperature_w_per_m_k": {"100 K": 0.395, "150 K": 0.57, "200 K": 0.704, "250 K": 0.802, "300 K": 0.872, "400 K": 0.959, "500 K": 1.01, "600 K": 1.04}}, "dielectric_response": {"method": "Perturbation theory in r²SCAN+rVV10 by our DFT code, on a shifted 2×2×2 mesh, with the ions' part from the harmonic modes at Γ. One soft mode can dominate that part in a cell.", "known_error": "These weren't themselves checked against measurements. In 356 oxide cells both constants were a median 2% above those of a method in VASP, whose static constant erred by about 25% against measured oxides. That one was 1.6 to 1.8 times too high for five of nine films with much La or Zr, and only 0.4 to 0.6 of the four highest measured constants, those of Nb₂O₅, SrTa₂O₆, LaLuO₃ and a bismuth borate.", "electronic_dielectric_constant": 4.64, "static_dielectric_constant": 22.9, "mean_born_charges_e": {"Hf": 5.02, "O": -2.52, "Sc": 4.08, "Ti": 4.74, "Zr": 5.25}}, "notes_on_the_results": {"remarks": ["1 of the 6 melts showed Bragg peaks at first, and ended amorphous only when cooled again, faster."]}, "run_times": ["r²SCAN+rVV10 relaxation, perturbation theory with a field and Allen–Feldman sums in our DFT code (103 atoms): 858 s on 16 vCPUs (AMD EPYC)."]}